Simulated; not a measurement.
{"formula": "Sc2Ti4Sn3N3", "space_group": "C2/c", "property": "Bader charges", "method": {"name": "r²SCAN, with Bader's analysis of the density", "program": "our DFT code", "known_error": "In our tests on over 100 crystals, our DFT code's and VASP's mean charges of an element differed by 0.01 e in the median, and by about 0.3 e at most, in perchlorates, where our DFT code's match a calculation with all the electrons."}, "notes": ["A Bader charge is not an oxidation state: in a salt it's usually smaller, and in an alloy it also counts how the atoms share the space.", "Our own script averages the atoms' charges, and gives any maximum of the density on a bond between two like atoms of a non-metal or metalloid to those atoms.", "Electrons between the atoms, as in an electride, count as an atom's unless the density has a maximum there.", "The values leave out spin–orbit coupling."], "values": {"mean_charges_e": {"Sc": 1.57, "Ti": 1.44, "Sn": -0.99, "N": -1.97}, "mean_basin_volumes_Å3": {"Sc": 10.2, "Ti": 10.4, "Sn": 27.0, "N": 13.0}}, "structure": {"cell": {"a": 9.57, "b": 5.533, "c": 14.119, "beta": 103.07}, "sites": [["Sc", "8f", 0.052, 0.0814, 0.9124], ["Ti", "8f", 0.1087, 0.4145, 0.0765], ["Ti", "8f", 0.2254, 0.4182, 0.4236], ["Sn", "4e", 0, 0.5619, 0.25], ["Sn", "8f", 0.1779, 0.0938, 0.2506], ["N", "4c", 0.25, 0.25, 0], ["N", "8f", 0.085, 0.2536, 0.5001]], "relaxed_in": "r²SCAN", "starting_structure": "a calculated one from the Open Quantum Materials Database"}, "ground_state": {"method": "r²SCAN", "program": "our DFT code", "energy_above_hull_meV_per_atom": 38, "magnetic_order": "none"}, "run_times": {"this_property": ["Our DFT code, r²SCAN single point with Bader charges (24 atoms, 243 k-points): 31 s on 16 vCPUs (AMD EPYC)."]}}